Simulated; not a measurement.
{"series": "A free film of a compound in the phase antipolar orthorhombic (Pbca) with (001) faces, 6 layers of cations thick, at its crystal's own lattice, with 2 × (O replaced by NH) on each face of the cell", "what_changes": "the compound", "about": "These values are gathered from the members' own records, and the series may have further members that aren't given here. A pair of members is compared in the methods that have both. The methods disagree on it if two put it in opposite orders, each by more than any stated margin, and it's otherwise too close to tell if one is within that margin. Signs are counted likewise. A percentage is null where the mean size is within the margin. Agreement between methods doesn't show that they're right.", "quantities": [{"quantity": "the mean surface energy of its two faces, against free NH3 and H2O at 0 K, in J/m²", "methods_and_checks": ["Single points, in VASP unless another code is named, on r²SCAN+rVV10 structures that the learned potential PET-MAD searched, at 0 K with static nuclei. One-shot HSE06 is HSE06's energy and levels on r²SCAN+rVV10's orbitals, without self-consistency. It hasn't been checked against measurements. A search with twice the effort, from another seed, found a lower form, by over 0.02 J/m², in 3 of 34 films with an ending or moved ions that keep their phase. The largest gain was 0.09 J/m², or 8% of their mean surface energy. The records give the forms so found, but a film with no such start may have missed as much."], "members": [{"member": "HfO2", "note": "It was cut through a plane of cations, which left at least one face grooved or stepped, with its outer plane only partly filled. Its layers here are equal groups of cations in order of their heights as cut, and one may span two planes. The bare film that its change counts from is only metastable, 0.16 J/m² over one that has left the phase, in r²SCAN+rVV10.", "r²SCAN+rVV10": 2.619, "r²SCAN": 2.351, "PBEsol": 2.108, "LDA": 2.339, "one-shot HSE06": 2.11}, {"member": "ZrO2", "note": "It was cut through a plane of cations, which left at least one face grooved or stepped, with its outer plane only partly filled. Its layers here are equal groups of cations in order of their heights as cut, and one may span two planes. The bare film that its change counts from is only metastable, 0.16 J/m² over one that has left the phase, in r²SCAN+rVV10.", "r²SCAN+rVV10": 2.416, "r²SCAN": 2.167, "PBEsol": 1.943, "LDA": 2.183, "one-shot HSE06": 1.965}, {"member": "Hf0.5Zr0.5O2", "note": "It was cut through a plane of cations, which left at least one face grooved or stepped, with its outer plane only partly filled. Its layers here are equal groups of cations in order of their heights as cut, and one may span two planes. The bare film that its change counts from is only metastable, 0.16 J/m² over one that has left the phase, in r²SCAN+rVV10.", "r²SCAN+rVV10": 2.512, "r²SCAN": 2.253, "PBEsol": 2.022, "LDA": 2.26, "one-shot HSE06": 2.031}], "agreement": {"margin": 0.02, "all methods": {"on_each_member's_sign": {"agree": 3, "disagree": 0}, "on_each_pair's_order": {"agree": 3, "disagree": 0}}, "r²SCAN against r²SCAN+rVV10": {"on_each_member's_sign": {"agree": 3, "disagree": 0}, "on_each_pair's_order": {"agree": 3, "disagree": 0}, "mean_difference": -0.259, "mean_absolute_difference_as_percent_of_the_mean_size": 10.3, "mean_absolute_difference_in_changes_between_members_as_percent_of_their_mean_size": 9.4}, "PBEsol against r²SCAN+rVV10": {"on_each_member's_sign": {"agree": 3, "disagree": 0}, "on_each_pair's_order": {"agree": 3, "disagree": 0}, "mean_difference": -0.491, "mean_absolute_difference_as_percent_of_the_mean_size": 19.5, "mean_absolute_difference_in_changes_between_members_as_percent_of_their_mean_size": 18.7}, "LDA against r²SCAN+rVV10": {"on_each_member's_sign": {"agree": 3, "disagree": 0}, "on_each_pair's_order": {"agree": 3, "disagree": 0}, "mean_difference": -0.255, "mean_absolute_difference_as_percent_of_the_mean_size": 10.1, "mean_absolute_difference_in_changes_between_members_as_percent_of_their_mean_size": 23.2}, "one-shot HSE06 against r²SCAN+rVV10": {"on_each_member's_sign": {"agree": 3, "disagree": 0}, "on_each_pair's_order": {"agree": 3, "disagree": 0}, "mean_difference": -0.48, "mean_absolute_difference_as_percent_of_the_mean_size": 19.1, "mean_absolute_difference_in_changes_between_members_as_percent_of_their_mean_size": 28.6}}}, {"quantity": "the film's energy over the compound's usual crystal, against free NH3 and H2O at 0 K, in meV per cation", "methods_and_checks": ["Single points, in VASP unless another code is named, on r²SCAN+rVV10 structures that the learned potential PET-MAD searched, at 0 K with static nuclei. One-shot HSE06 is HSE06's energy and levels on r²SCAN+rVV10's orbitals, without self-consistency. It hasn't been checked against measurements. A search with twice the effort, from another seed, found a lower form, by over 0.02 J/m², in 3 of 34 films with an ending or moved ions that keep their phase. The largest gain was 0.09 J/m², or 8% of their mean surface energy. The records give the forms so found, but a film with no such start may have missed as much."], "members": [{"member": "HfO2", "note": "It was cut through a plane of cations, which left at least one face grooved or stepped, with its outer plane only partly filled. Its layers here are equal groups of cations in order of their heights as cut, and one may span two planes. The bare film that its change counts from is only metastable, 0.16 J/m² over one that has left the phase, in r²SCAN+rVV10.", "r²SCAN+rVV10": 732.9, "r²SCAN": 680.4, "PBEsol": 612.7, "LDA": 661.9, "one-shot HSE06": 627.9}, {"member": "ZrO2", "note": "It was cut through a plane of cations, which left at least one face grooved or stepped, with its outer plane only partly filled. Its layers here are equal groups of cations in order of their heights as cut, and one may span two planes. The bare film that its change counts from is only metastable, 0.16 J/m² over one that has left the phase, in r²SCAN+rVV10.", "r²SCAN+rVV10": 686.9, "r²SCAN": 637.0, "PBEsol": 576.6, "LDA": 628.1, "one-shot HSE06": 596.0}, {"member": "Hf0.5Zr0.5O2", "note": "It was cut through a plane of cations, which left at least one face grooved or stepped, with its outer plane only partly filled. Its layers here are equal groups of cations in order of their heights as cut, and one may span two planes. The bare film that its change counts from is only metastable, 0.16 J/m² over one that has left the phase, in r²SCAN+rVV10.", "r²SCAN+rVV10": 708.0, "r²SCAN": 656.6, "PBEsol": 593.4, "LDA": 644.3, "one-shot HSE06": 609.8}], "agreement": {"margin": 3.0, "all methods": {"on_each_member's_sign": {"agree": 3, "disagree": 0}, "on_each_pair's_order": {"agree": 3, "disagree": 0}}, "r²SCAN against r²SCAN+rVV10": {"on_each_member's_sign": {"agree": 3, "disagree": 0}, "on_each_pair's_order": {"agree": 3, "disagree": 0}, "mean_difference": -51.3, "mean_absolute_difference_as_percent_of_the_mean_size": 7.2, "mean_absolute_difference_in_changes_between_members_as_percent_of_their_mean_size": 5.7}, "PBEsol against r²SCAN+rVV10": {"on_each_member's_sign": {"agree": 3, "disagree": 0}, "on_each_pair's_order": {"agree": 3, "disagree": 0}, "mean_difference": -115.0, "mean_absolute_difference_as_percent_of_the_mean_size": 16.2, "mean_absolute_difference_in_changes_between_members_as_percent_of_their_mean_size": 21.5}, "LDA against r²SCAN+rVV10": {"on_each_member's_sign": {"agree": 3, "disagree": 0}, "on_each_pair's_order": {"agree": 3, "disagree": 0}, "mean_difference": -64.5, "mean_absolute_difference_as_percent_of_the_mean_size": 9.1, "mean_absolute_difference_in_changes_between_members_as_percent_of_their_mean_size": 26.5}, "one-shot HSE06 against r²SCAN+rVV10": {"on_each_member's_sign": {"agree": 3, "disagree": 0}, "on_each_pair's_order": {"agree": 3, "disagree": 0}, "mean_difference": -98.0, "mean_absolute_difference_as_percent_of_the_mean_size": 13.8, "mean_absolute_difference_in_changes_between_members_as_percent_of_their_mean_size": 30.7}}}, {"quantity": "the film's gap, in eV", "methods_and_checks": ["Single points, in VASP unless another code is named, on r²SCAN+rVV10 structures that the learned potential PET-MAD searched, at 0 K with static nuclei. One-shot HSE06 is HSE06's energy and levels on r²SCAN+rVV10's orbitals, without self-consistency. The crystals' ionisation energies in HSE06, one-shot or self-consistent, against 9 from photoemission on oxides and GaN: 7% off on average (our mark is 10%), and 3 are too large in size; the changes between them are 71% off (mark 50%), and 24 of 27 go the right way. This missed our marks. A search with twice the effort, from another seed, found a lower form, by over 0.02 J/m², in 3 of 34 films with an ending or moved ions that keep their phase. The largest gain was 0.09 J/m², or 8% of their mean surface energy. The records give the forms so found, but a film with no such start may have missed as much. With hydrogen on the faces, the levels depend on which of several nearly tied arrangements is lowest. In 33 of our first 94 watered films with several forms, those within 0.1 eV of each other differed by over 0.5 eV in the vacuum's step, and by up to 1.9 eV, or 30% of an ionisation energy. One-shot gaps are wider than self-consistent ones by 10% in TiO2, 32% in CeO2, and within 5% of them in our other compounds that had both."], "members": [{"member": "HfO2", "note": "It was cut through a plane of cations, which left at least one face grooved or stepped, with its outer plane only partly filled. Its layers here are equal groups of cations in order of their heights as cut, and one may span two planes. The bare film that its change counts from is only metastable, 0.16 J/m² over one that has left the phase, in r²SCAN+rVV10.", "r²SCAN+rVV10": 3.89, "one-shot HSE06": 4.98}, {"member": "ZrO2", "note": "It was cut through a plane of cations, which left at least one face grooved or stepped, with its outer plane only partly filled. Its layers here are equal groups of cations in order of their heights as cut, and one may span two planes. The bare film that its change counts from is only metastable, 0.16 J/m² over one that has left the phase, in r²SCAN+rVV10.", "r²SCAN+rVV10": 3.52, "one-shot HSE06": 4.58}, {"member": "Hf0.5Zr0.5O2", "note": "It was cut through a plane of cations, which left at least one face grooved or stepped, with its outer plane only partly filled. Its layers here are equal groups of cations in order of their heights as cut, and one may span two planes. The bare film that its change counts from is only metastable, 0.16 J/m² over one that has left the phase, in r²SCAN+rVV10.", "r²SCAN+rVV10": 3.68, "one-shot HSE06": 4.75}], "agreement": {"margin": 0.05, "one-shot HSE06 against r²SCAN+rVV10": {"on_each_member's_sign": {"agree": 3, "disagree": 0}, "on_each_pair's_order": {"agree": 3, "disagree": 0}, "mean_difference": 1.07, "mean_absolute_difference_as_percent_of_the_mean_size": 29.0, "mean_absolute_difference_in_changes_between_members_as_percent_of_their_mean_size": 8.1}}}, {"quantity": "the crystal's ionisation energy through the film's faces, as their mean, in eV", "methods_and_checks": ["Single points, in VASP unless another code is named, on r²SCAN+rVV10 structures that the learned potential PET-MAD searched, at 0 K with static nuclei. One-shot HSE06 is HSE06's energy and levels on r²SCAN+rVV10's orbitals, without self-consistency. The crystals' ionisation energies in HSE06, one-shot or self-consistent, against 9 from photoemission on oxides and GaN: 7% off on average (our mark is 10%), and 3 are too large in size; the changes between them are 71% off (mark 50%), and 24 of 27 go the right way. This missed our marks. A search with twice the effort, from another seed, found a lower form, by over 0.02 J/m², in 3 of 34 films with an ending or moved ions that keep their phase. The largest gain was 0.09 J/m², or 8% of their mean surface energy. The records give the forms so found, but a film with no such start may have missed as much. With hydrogen on the faces, the levels depend on which of several nearly tied arrangements is lowest. In 33 of our first 94 watered films with several forms, those within 0.1 eV of each other differed by over 0.5 eV in the vacuum's step, and by up to 1.9 eV, or 30% of an ionisation energy. One-shot gaps are wider than self-consistent ones by 10% in TiO2, 32% in CeO2, and within 5% of them in our other compounds that had both."], "members": [{"member": "HfO2", "note": "It was cut through a plane of cations, which left at least one face grooved or stepped, with its outer plane only partly filled. Its layers here are equal groups of cations in order of their heights as cut, and one may span two planes. The bare film that its change counts from is only metastable, 0.16 J/m² over one that has left the phase, in r²SCAN+rVV10.", "r²SCAN+rVV10": 6.83, "one-shot HSE06": 7.59}, {"member": "ZrO2", "note": "It was cut through a plane of cations, which left at least one face grooved or stepped, with its outer plane only partly filled. Its layers here are equal groups of cations in order of their heights as cut, and one may span two planes. The bare film that its change counts from is only metastable, 0.16 J/m² over one that has left the phase, in r²SCAN+rVV10.", "r²SCAN+rVV10": 6.71, "one-shot HSE06": 7.46}, {"member": "Hf0.5Zr0.5O2", "note": "It was cut through a plane of cations, which left at least one face grooved or stepped, with its outer plane only partly filled. Its layers here are equal groups of cations in order of their heights as cut, and one may span two planes. The bare film that its change counts from is only metastable, 0.16 J/m² over one that has left the phase, in r²SCAN+rVV10.", "r²SCAN+rVV10": 6.75, "one-shot HSE06": 7.51}], "agreement": {"margin": 0.05, "one-shot HSE06 against r²SCAN+rVV10": {"on_each_member's_sign": {"agree": 3, "disagree": 0}, "on_each_pair's_order": {"agree": 2, "disagree": 0, "too_close_to_tell": 1}, "mean_difference": 0.757, "mean_absolute_difference_as_percent_of_the_mean_size": 11.2, "mean_absolute_difference_in_changes_between_members_as_percent_of_their_mean_size": 8.3}}}, {"quantity": "the energy of the change from the bare film, against free NH3 and H2O at 0 K, in eV for each (O replaced by NH)", "methods_and_checks": ["Single points, in VASP unless another code is named, on r²SCAN+rVV10 structures that the learned potential PET-MAD searched, at 0 K with static nuclei. One-shot HSE06 is HSE06's energy and levels on r²SCAN+rVV10's orbitals, without self-consistency. It hasn't been checked against measurements. A search with twice the effort, from another seed, found a lower form, by over 0.02 J/m², in 3 of 34 films with an ending or moved ions that keep their phase. The largest gain was 0.09 J/m², or 8% of their mean surface energy. The records give the forms so found, but a film with no such start may have missed as much."], "members": [{"member": "HfO2", "note": "It was cut through a plane of cations, which left at least one face grooved or stepped, with its outer plane only partly filled. Its layers here are equal groups of cations in order of their heights as cut, and one may span two planes. The bare film that its change counts from is only metastable, 0.16 J/m² over one that has left the phase, in r²SCAN+rVV10.", "r²SCAN+rVV10": 0.665, "r²SCAN": 0.692, "PBEsol": 0.549, "LDA": 0.528, "one-shot HSE06": 0.578}, {"member": "ZrO2", "note": "It was cut through a plane of cations, which left at least one face grooved or stepped, with its outer plane only partly filled. Its layers here are equal groups of cations in order of their heights as cut, and one may span two planes. The bare film that its change counts from is only metastable, 0.16 J/m² over one that has left the phase, in r²SCAN+rVV10.", "r²SCAN+rVV10": 0.736, "r²SCAN": 0.76, "PBEsol": 0.625, "LDA": 0.614, "one-shot HSE06": 0.647}, {"member": "Hf0.5Zr0.5O2", "note": "It was cut through a plane of cations, which left at least one face grooved or stepped, with its outer plane only partly filled. Its layers here are equal groups of cations in order of their heights as cut, and one may span two planes. The bare film that its change counts from is only metastable, 0.16 J/m² over one that has left the phase, in r²SCAN+rVV10.", "r²SCAN+rVV10": 0.702, "r²SCAN": 0.727, "PBEsol": 0.59, "LDA": 0.578, "one-shot HSE06": 0.615}], "agreement": {"margin": 0.03, "all methods": {"on_each_member's_sign": {"agree": 3, "disagree": 0}, "on_each_pair's_order": {"agree": 3, "disagree": 0}}, "r²SCAN against r²SCAN+rVV10": {"on_each_member's_sign": {"agree": 3, "disagree": 0}, "on_each_pair's_order": {"agree": 3, "disagree": 0}, "mean_difference": 0.0253, "mean_absolute_difference_as_percent_of_the_mean_size": 3.6, "mean_absolute_difference_in_changes_between_members_as_percent_of_their_mean_size": 4.2}, "PBEsol against r²SCAN+rVV10": {"on_each_member's_sign": {"agree": 3, "disagree": 0}, "on_each_pair's_order": {"agree": 3, "disagree": 0}, "mean_difference": -0.113, "mean_absolute_difference_as_percent_of_the_mean_size": 16.1, "mean_absolute_difference_in_changes_between_members_as_percent_of_their_mean_size": 7.0}, "LDA against r²SCAN+rVV10": {"on_each_member's_sign": {"agree": 3, "disagree": 0}, "on_each_pair's_order": {"agree": 3, "disagree": 0}, "mean_difference": -0.128, "mean_absolute_difference_as_percent_of_the_mean_size": 18.2, "mean_absolute_difference_in_changes_between_members_as_percent_of_their_mean_size": 21.1}, "one-shot HSE06 against r²SCAN+rVV10": {"on_each_member's_sign": {"agree": 3, "disagree": 0}, "on_each_pair's_order": {"agree": 3, "disagree": 0}, "mean_difference": -0.0877, "mean_absolute_difference_as_percent_of_the_mean_size": 12.5, "mean_absolute_difference_in_changes_between_members_as_percent_of_their_mean_size": 2.8}}}, {"quantity": "the mean surface stress, in N/m", "methods_and_checks": ["Single points, in VASP unless another code is named, on r²SCAN+rVV10 structures that the learned potential PET-MAD searched, at 0 K with static nuclei. One-shot HSE06 is HSE06's energy and levels on r²SCAN+rVV10's orbitals, without self-consistency. It hasn't been checked against measurements. A search with twice the effort, from another seed, found a lower form, by over 0.02 J/m², in 3 of 34 films with an ending or moved ions that keep their phase. The largest gain was 0.09 J/m², or 8% of their mean surface energy. The records give the forms so found, but a film with no such start may have missed as much."], "members": [{"member": "HfO2", "note": "It was cut through a plane of cations, which left at least one face grooved or stepped, with its outer plane only partly filled. Its layers here are equal groups of cations in order of their heights as cut, and one may span two planes. The bare film that its change counts from is only metastable, 0.16 J/m² over one that has left the phase, in r²SCAN+rVV10.", "r²SCAN+rVV10": -0.61}, {"member": "ZrO2", "note": "It was cut through a plane of cations, which left at least one face grooved or stepped, with its outer plane only partly filled. Its layers here are equal groups of cations in order of their heights as cut, and one may span two planes. The bare film that its change counts from is only metastable, 0.16 J/m² over one that has left the phase, in r²SCAN+rVV10.", "r²SCAN+rVV10": -0.47}, {"member": "Hf0.5Zr0.5O2", "note": "It was cut through a plane of cations, which left at least one face grooved or stepped, with its outer plane only partly filled. Its layers here are equal groups of cations in order of their heights as cut, and one may span two planes. The bare film that its change counts from is only metastable, 0.16 J/m² over one that has left the phase, in r²SCAN+rVV10.", "r²SCAN+rVV10": -0.49}]}]}